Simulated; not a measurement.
{"formula": "Cu2CdSnTe2S2", "space_group": "Fmm2", "property": "point defect", "of": {"defect": "N on Te's site"}, "method": {"name": "r²SCAN+rVV10 supercell at one k-point, searched from several starting structures in PBEsol, corrected for its size, and set against HSE06's band edges", "program": "VASP 6.6.1, with our DFT code for the band edges and the permittivity, and pydefect 0.10.1 for the correction", "known_error": "Twenty-four acceptors' levels were 0.26 eV from measured ones on average, and mostly too deep; formation energies were 0.5 eV off for Schottky and Frenkel pairs, nearly all in halides, and a like calculation of neutral oxygen vacancies was 0.8 eV off; those tests had no host whose gap r²SCAN closes."}, "notes": ["Charges from +1 to −1 were calculated, in a supercell of 48 atoms whose images lie 11.0 Å apart. There, at one mean-value k-point, away from Γ, VASP relaxed eight defect structures with PBEsol, and then, with r²SCAN+rVV10, the best at each charge that the defect held. A relaxation stops, often at its first step in the second functional, once it is predicted to gain under 4 meV more in the first or 8 meV in the second, and that gain is counted. One that runs out of steps may have up to 50 meV left. The size correction (after Kumagai and Oba) uses a static permittivity of 12.0 to 13.9 by axis, from our DFT code's perturbation theory with r²SCAN. That functional gives this crystal a direct gap of only 0.06 eV, so the permittivity is a rough one, from a coarse k-mesh that avoids the points of high symmetry.", "The remaining notes are on the crystal's structure and ground state.", "r²SCAN+rVV10 puts Cu's and Ag's filled d levels too high, so such a compound's gap is typically 0.6 to 1.1 eV too narrow, and can close."], "caution": "Some of these results are doubtful; see the notes after them.", "structure": {"cell": {"a": 8.31, "b": 8.333, "c": 11.581}, "sites": [["Cu", "8b", 0.25, 0.25, 0], ["Cd", "4a", 0, 0, 0.2059], ["Sn", "4a", 0, 0, 0.7189], ["Te", "8c", 0, 0.247, 0.3694], ["S", "8d", 0.2372, 0, 0.5879]], "relaxed_in": "r²SCAN+rVV10", "starting_structure": "a calculated one from the Open Quantum Materials Database"}, "values": {"host_band_gap_eV": 0.56, "stable_charges": [0, -1], "transition_levels": [{"charges": "0/-1", "above_valence_band_eV": 0.03, "below_conduction_band_eV": 0.53, "kind": "shallow acceptor"}], "formation_energy_with_fermi_level_at_valence_band_top_eV": {"0": 2.96, "-1": 2.99}, "formation_energy_with_fermi_level_in_mid_gap_eV": 2.71, "growth_for_these_energies": {"favours_the_defect": "most", "chemical_potentials_from_elements_at_0_K_eV": {"N": -1.03, "Te": -0.22}, "in_equilibrium_with": ["the phases into which the crystal would decompose, in its place", "elemental Cu", "N₂ gas at 1000 K and 1 bar", "solid SnTe from the Materials Project", "solid Cu₅Sn₂Te₇ from the Materials Project"]}}, "ground_state": {"method": "r²SCAN+rVV10", "program": "our DFT code", "energy_above_hull_meV_per_atom": 58, "magnetic_order": "none"}, "notes_on_the_results": {"notes": ["Aligned by the mean electrostatic potential, HSE06's valence-band top lies 0.43 eV below r²SCAN+rVV10's, and its conduction-band bottom 0.09 eV above r²SCAN+rVV10's, whose gap is 0.04 eV with the supercell's settings. Since its bands meet or nearly do, r²SCAN+rVV10's edges needn't be the same states as HSE06's, so whatever rests on them is rough. Spin–orbit coupling is left out, and may narrow that gap by up to a few tenths of an eV. Unless it is said below, a deep level stays put while those edges move, so its depth changes by that edge's shift.", "The level (0/−1) is shallow: no deeper state of its hole was found by a search that began in PBEsol, and a hydrogen-like model with a calculated band mass of 0.37 free-electron masses binds it by roughly 0.03 eV.", "At a charge of −1, it has 2 Cu at 1.95 Å, 1 Sn at 2.05 Å and 1 Cd at 2.22 Å, where Te had 2 Cu at 2.57 Å, 1 Sn at 2.73 Å and 1 Cd at 2.80 Å, and lies 0.3 Å off the site, and 2 Cu atoms have moved 0.7 to 0.8 Å towards the defect's site.", "These energies put the crystal 58 meV per atom above its competing phases of other formulas, so it is taken as level with them, which narrows the chemical potentials' range or fixes them.", "N₂ is taken as no richer than at 1000 K and 1 bar, and all else is at 0 K. No growth is in equilibrium with so unstable a crystal. Its own atoms' chemical potentials are on average 0.06 eV higher than those that are used, and one element's may be many times that, which would shift the formation energies, but not the levels.", "With so narrow a gap in r²SCAN the bands are far from parabolic, so the band mass is rough, and so is a shallow level's depth. Only the nearest neighbours are listed, so longer bonds may be left out."]}, "run_times": {"this_property": ["Our DFT code, r²SCAN single point, 2 runs (8 atoms): 5 s (4×4×4 k-mesh) and 51 s (432 k-points) on 4 vCPUs.", "Our DFT code, r²SCAN single point with band energies, 4 runs (8 atoms): from 8 s (5×5×5 k-mesh, bands at 4 k-points) to 50 s (245 k-points, bands at 183 k-points) on 4 vCPUs, summing to 96 s.", "Our DFT code, HSE06 single point with band energies, 2 runs (8 atoms, 75 k-points): 56 s (bands at 4 k-points) and 86 s (bands at 2 k-points) on 16 vCPUs.", "Our DFT code, HSE06 single point (8 atoms, 75 k-points): 65 s on 16 vCPUs (Intel Xeon).", "Our DFT code, r²SCAN DFPT permittivity and Born charges with their ground state (8 atoms, 45 k-points): 9.7 min on 4 vCPUs (Intel Xeon Platinum 8488C).", "Our DFT code, r²SCAN DFPT Γ-point phonons with their ground state (8 atoms, 45 k-points): 7.8 min on 16 vCPUs (AMD EPYC).", "pydefect, finite-size charge corrections, 7 runs: 2 to 3 s each on 4 vCPUs (Intel Xeon), summing to 15 s.", "Its runs, timed or not, include those on the perfect crystal, and any on an element, but not those behind its hull of competing phases."]}}